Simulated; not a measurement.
{"formula": "Hg3UTe2Br6", "space_group": "C2/m", "property": "magnetic ordering temperature, exchange couplings and magnons", "method": {"name": "r²SCAN+U (U = 1 eV on uranium) fit to collinear orders' energies, with a classical Monte Carlo", "program": "The DFT code and UppASD 6.0.2", "known_error": "Our tests had too few crystals with such spins to give its error."}, "notes": ["These values belong to the calculated collinear order, which may well not be the real one, and another order would have others.", "The couplings are from the energies of collinear orders, with the relaxed crystal held. 10 runs were made, in cells of up to 24 atoms. The k-meshes have 12 to 18 points.", "The Curie–Weiss temperature is much rougher than an ordering temperature, and can have the wrong sign where couplings compete.", "With the same couplings, quantum spins S would have mean-field and Curie–Weiss temperatures (S + 1)/S times as large as these classical ones.", "With a U the couplings and magnons may still be too strong. Classical spins order too low, which can hide that in the temperature.", "The remaining notes are on the crystal's structure and ground state.", "The ground state's moments on uranium are the spins alone, without the orbital moments that spin–orbit coupling brings. The real moments on uranium, and their order, may be quite different, or they may vanish.", "In our tests on UO₂, CeO₂ and CeF₃, the gap in r²SCAN+U was about 1 to 3 eV too narrow (against the measured gaps in Chen and Kaltsoyannis, J. Phys. Chem. C 126, 11426, 2022; Lukens et al., Chemical Science, 2023; and Itoh et al., Journal of Luminescence, 2009).", "With spin–orbit coupling a gap in r²SCAN+U is usually too narrow, so it needn't be nearer the real one than the gap without.", "r²SCAN+U can choose the wrong magnetic order, or give one to a crystal that really has none."], "caution": "Some of these results are doubtful; see the notes after them.", "structure": {"cell": {"a": 16.521, "b": 8.022, "c": 7.162, "beta": 115.43}, "sites": [["Hg", "2a", 0, 0, 0], ["Hg", "4e", 0.25, 0.25, 0], ["U", "2d", 0, 0.5, 0.5], ["Te", "4i", 0.1827, 0, 0.15], ["Br", "4i", 0.4061, 0, 0.0623], ["Br", "8j", 0.1119, 0.2502, 0.4804]], "relaxed_in": "r²SCAN+U (U = 1 eV on uranium)", "starting_structure": "a calculated one from the Alexandria database"}, "values": {"curie_temperature_K": null}, "ground_state": {"method": "r²SCAN+U", "program": "dft", "energy_above_hull_meV_per_atom": 32, "magnetic_order": "ferromagnetic", "kind_of_order_is_decided_in_this_method": false}, "notes_on_the_results": {"notes": ["Because of the f moments of U, none of the figures below is given as a value.", "They are fitted to E = −Σ J e·e over pairs of unit vectors, so a positive J favours parallel spins. There are 4 couplings, out to 9.2 Å, which take in those of longer bonds. The fit misses the energies by 0.00 meV per spin, where those energies span 0.08 meV per spin. The spins are U 2.0 μB, by the orders' net moments. Spin–orbit coupling is left out, and the functional describes the f moments of U badly, so what follows may be far from the truth.", "The chief couplings in meV, each with the first atom's number of such neighbours: U–U +0.01 (2 at 7.16 Å), −0.02 (2 at 8.02 Å), +0.01 (4 at 9.18 Å), −0.01 (4 at 9.21 Å).", "All of one atom's couplings add up to: U −0.03 meV.", "Cooled in UppASD, the model ends in a spiral or canted state, 0.04 meV per spin below this order. In that state the U–U pairs at 8.02 Å that are parallel in this order have a mean cosine of −0.99, and the U–U pairs at 9.21 Å that are parallel in this order have a mean cosine of −0.06.", "In a classical Monte Carlo (UppASD) the cooled state orders at 0.09 K, against 0.21 K in mean field. That state isn't the collinear order that was calculated. In one direction the order has next to no stiffness, so the Monte Carlo's figure depends much on the shape of the sample that was simulated, and isn't given as a value. The Curie–Weiss temperature is −0.12 K for these classical spins.", "The fit has strong couplings of opposite signs at about 9.2 Å. They may stand in for a longer bond that it lacks, in which case its ordering temperature and magnons may be far off.", "The remaining notes are on the crystal's structure and ground state.", "The magnetic order is undecided, since the lowest states are too close to rank with confidence. The spins lie 7.2 Å or more apart and hardly couple, so they would be paramagnetic at all but the lowest temperatures.", "The gap depends on the order: in r²SCAN+U and on the same k-points, another state, with opposed spins and no net moment, has a gap that is 0.09 eV wider."]}, "run_times": {"this_property": ["r²SCAN+U single point, 10 runs (24 atoms, spin-polarised): from 45 s to 2.9 min (both of those: 18 k-points) on 16 vCPUs (Intel Xeon), summing to 16 min.", "UppASD, classical Heisenberg Monte Carlo temperature scan with the model's ground state (1 spin and 6 couplings per cell, supercells of some thousands of spins): 26 s on 16 vCPUs (Intel Xeon).", "Together these used 4.4 vCPU-hours."]}}